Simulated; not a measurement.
{"formula": "Hf3ZnAl2", "space_group": "P4/mmm", "property": "plasma frequency and Fermi velocity", "method": {"name": "r²SCAN", "program": "The DFT code and BoltzTraP2 26.3.1", "known_error": "In our tests on 28 metals, its plasma frequencies missed the measured ones by 13% in the median and were mostly too high, most of all in the magnets Fe and FeSn, at 1.7 and 2.6 times the measured."}, "notes": ["BoltzTraP2 interpolated the bands from 198 irreducible k-points. The sums over the Fermi surface are at 300 K, without spin–orbit coupling. The plasma frequency is Drude's, unscreened. All electrons are taken to have one mean free path λ, which isn't calculated. Correlations that make electrons heavier are left out."], "values": {"plasma_frequency_eV": 4.8, "rms_fermi_velocity_1e5_m_per_s": 4.38, "resistivity_times_mean_free_path_1e-16_ohm_m2": 10.3, "lowest_plasma_frequency_eV": 3.59, "highest_plasma_frequency_eV": 5.3, "resistivity_times_mean_free_path_along_best_axis_1e-16_ohm_m2": 8.48, "resistivity_times_mean_free_path_along_worst_axis_1e-16_ohm_m2": 18.0}, "structure": {"cell": {"a": 3.005, "c": 12.147}, "sites": [["Hf", "1a", 0, 0, 0], ["Hf", "2g", 0, 0, 0.3386], ["Zn", "1d", 0.5, 0.5, 0.5], ["Al", "2h", 0.5, 0.5, 0.1701]], "relaxed_in": "r²SCAN", "starting_structure": "a calculated one from the Alexandria database"}, "ground_state": {"method": "r²SCAN", "program": "dft", "energy_above_hull_meV_per_atom": 94, "magnetic_order": "none"}, "notes_on_the_results": {"notes": ["The plasma frequency is 5.30 eV in the ab plane and 3.59 along c, with a root mean square of 4.80. On their own k-mesh, these sums have 0.84 states per eV and atom at the Fermi level.", "The resistivity times λ is 8.48 × 10⁻¹⁶ Ω m² in the ab plane and 18.0 along c, with a harmonic mean of 10.3."]}, "run_times": {"this_property": ["r²SCAN single point with band energies, 3 runs (6 atoms, 392 k-points): from 11 s (bands at 84 k-points) to 47 s (bands at 320 k-points) on 4 vCPUs (Intel Xeon), summing to 74 s.", "BoltzTraP2, band interpolation and Boltzmann transport, 2 runs (6 atoms, 5 bands): 5 s (198 irreducible k-points) and 6 s (84 irreducible k-points) on 4 vCPUs (AMD EPYC).", "Together these used 5.7 vCPU-minutes."]}}